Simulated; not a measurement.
{"formula": "Tm3U2O10", "space_group": "C2/m", "property": "band gap", "method": {"name": "HSE06, without phonons or spin–orbit coupling", "program": "our DFT code", "known_error": "We have no test on such magnets, and in our tests on four magnetic dioxides of actinides HSE06 missed the measured gap by 0.3 eV on average."}, "notes": ["The least direct gap is taken within one spin.", "Real 4f levels can lie within the gap, and absorb light below it.", "Spin–orbit coupling, which is left out, splits a partly filled f shell, and may change this gap markedly.", "Coordinates of k are in the reciprocal axes of the conventional cell.", "The remaining notes are on the crystal's structure and ground state.", "Tm is calculated as trivalent, with its 4f electrons held in the core, so their moment and levels are left out. Its PAW file is pslibrary's, regenerated with an added f projector that was set by agreement with VASP.", "Tm's empty 4f level may really lie below the conduction band, and narrow the gap.", "The ground state's moments on uranium are the spins alone, without the orbital moments that spin–orbit coupling brings. The real moments on uranium, and their order, may be quite different, or they may vanish.", "The ground state's band edges weren't searched for again with spin–orbit coupling, so its gap with that may be too wide. VASP's runs for spin–orbit coupling didn't start from the ground state's filling of the orbitals, and with a U they may have ended in others.", "The ground state's values with spin–orbit coupling are our DFT code's without it, plus the changes that VASP finds in r²SCAN+U, since our DFT code can't add it with our PAW files that hold 4f electrons in the core.", "r²SCAN+U can choose the wrong magnetic order, or give one to a crystal that really has none."], "caution": "Some of these results are doubtful; see the notes after them.", "values": {"band_gap_eV": 1.6, "gap_type": "indirect", "valence_top_at": "zone-boundary point k = (0.5, 0.5, −0.5)", "conduction_bottom_at": "zone-boundary point k = (1, 0, 0)", "least_direct_gap_eV": 1.76, "least_direct_gap_at": "zone-boundary point k = (0.5, 0.5, −0.5)", "band_gap_with_spin_orbit_eV": null, "sizes_of_the_largest_moments_within_atomic_spheres_μB": {"U": 0.82}}, "structure": {"cell": {"a": 11.579, "b": 5.267, "c": 8.231, "beta": 133.39}, "sites": [["Tm", "2a", 0, 0, 0], ["Tm", "4i", 0.3966, 0, 0.5962], ["U", "4i", 0.1987, 0, 0.795], ["O", "4h", 0, 0.2387, 0.5], ["O", "8j", 0.1029, 0.2497, 0.8941], ["O", "8j", 0.2027, 0.2549, 0.2933]], "relaxed_in": "r²SCAN+U (U = 1 eV on uranium)", "starting_structure": "a guess, made by putting other elements into another crystal's structure, and relaxing or resizing it with learned potentials"}, "ground_state": {"method": "r²SCAN+U", "program": "our DFT code", "energy_above_hull_meV_per_atom": 5, "band_gap_eV": 0.37, "band_gap_with_spin_orbit_eV": 0.29, "magnetic_order_without_4f_moments": "ferromagnetic", "kind_of_order_is_decided_in_this_method": false}, "notes_on_the_results": {"notes": ["Both edges belong to the majority spin.", "HSE06's state is the lower of two that were found with the d or f orbitals filled differently, by 6 meV per atom.", "HSE06 with spin–orbit coupling isn't set up here for magnets. The change that the coupling makes in VASP's r²SCAN+U would leave a gap of 1.52 eV, but what it does to this partly filled shell there needn't hold in HSE06.", "The remaining notes are on the crystal's structure and ground state.", "The magnetic order is undecided, since the lowest states are too close to rank with confidence."]}, "run_times": {"this_property": ["Our DFT code, HSE06 single point with band energies, 2 runs (15 atoms, 45 k-points, bands at 5 k-points, spin-polarised): 4.2 to 7.3 min each on 16 vCPUs (Intel Xeon).", "Our DFT code, PBEsol+U single point, 2 runs (15 atoms, 18 k-points, spin-polarised): 25 to 32 s each on 4 vCPUs (Intel Xeon).", "Our DFT code, PBEsol+U search for the lowest filling of the orbitals (15 atoms, 18 k-points, spin-polarised, light settings): 4.5 min on 4 vCPUs (Intel Xeon).", "Together these used 3.4 vCPU-hours."]}}